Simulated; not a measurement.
{"formula": "La5Pt2Sb", "space_group": "I4/mcm", "property": "Bader charges", "method": {"name": "r²SCAN, with Bader's analysis of the density", "program": "our DFT code", "known_error": "In our tests on over 100 crystals, our DFT code's and VASP's mean charges of an element differed by 0.01 e in the median, and by about 0.3 e at most, in perchlorates, where our DFT code's match a calculation with all the electrons."}, "notes": ["Sites are numbered by element in the order of the structure's list, and are given only where an element's atoms differ by 0.05 e or more.", "A Bader charge is not an oxidation state: in a salt it's usually smaller, and in an alloy it also counts how the atoms share the space.", "Our own script averages the atoms' charges, and gives any maximum of the density on a bond between two like atoms of a non-metal or metalloid to those atoms.", "Electrons between the atoms, as in an electride, count as an atom's unless the density has a maximum there.", "The values leave out spin–orbit coupling."], "caution": "The crystal's structure or ground state is in some doubt; see the notes after the results.", "structure": {"cell": {"a": 8.287, "c": 13.927}, "sites": [["La", "4c", 0, 0, 0], ["La", "16l", 0.1564, 0.6564, 0.1372], ["Pt", "8h", 0.3581, 0.8581, 0], ["Sb", "4a", 0, 0, 0.25]], "relaxed_in": "r²SCAN", "starting_structure": "a calculated one from the Alexandria database"}, "values": {"mean_charges_e": {"La": 1.21, "Pt": -2.11, "Sb": -1.85}, "charges_of_unlike_sites_e": {"La1": 1.29, "La2": 1.2}, "mean_basin_volumes_Å3": {"La": 26.0, "Pt": 33.0, "Sb": 43.1}}, "ground_state": {"method": "r²SCAN", "program": "our DFT code", "energy_above_hull_meV_per_atom": 27, "magnetic_order": "ferromagnetic", "kind_of_order_is_decided_in_this_method": false}, "notes_on_the_results": {"notes": ["The remaining notes are on the crystal's structure and ground state.", "The magnetic order is undecided, since the lowest states are too close to rank with confidence. DFT often gives a metal weak moments that the real one lacks, so this one's may not be real."]}, "run_times": {"this_property": ["Our DFT code, r²SCAN single point with Bader charges (16 atoms, 200 k-points, spin-polarised): 70 s on 16 vCPUs (AMD EPYC)."]}}